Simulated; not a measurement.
{"formula": "Li3NbO4", "space_group": "I-43m", "property": "point defect", "of": {"defect": "Nb on Li's site"}, "method": {"name": "HSE06 supercell at one k-point, with the atoms relaxed from where r²SCAN left them after a search in PBEsol, and corrected for its size, with r²SCAN's changes of energy in a larger supercell of 256 atoms", "program": "VASP 6.6.1, with our DFT code for the band gap and the permittivities, and pydefect 0.10.1 for the correction", "known_error": "This sort of defect wasn't checked systematically, but donors' levels deeper than 0.1 eV were 0.3 eV from measured ones on average, and anion vacancies' 0.5 eV; those tests had no larger supercell and no relaxation in the hybrid."}, "notes": ["Each charge's spin was chosen at a k-point that splits degenerate levels, and in PBEsol unless another came close there, so a higher one may be the true one. Only the nearest neighbours are listed, so longer bonds may be left out.", "The remaining notes are on the crystal's structure and ground state.", "In a wide-gap oxide of Ti, V, Nb, Ta, Mo or W, the gap in r²SCAN is typically 0 to 15% below the measured edge of absorption, by our tests."], "caution": "Some of these results are doubtful; see the notes after them.", "values": {"host_band_gap_eV": 5.64, "stable_charges": [4, 3, 2, 1, 0, -1, -2, -3, -4], "transition_levels": [{"charges": "+4/+3", "above_valence_band_eV": 3.02, "below_conduction_band_eV": 2.62}, {"charges": "+3/+2", "above_valence_band_eV": 3.18, "below_conduction_band_eV": 2.46}, {"charges": "+2/+1", "above_valence_band_eV": 3.99, "below_conduction_band_eV": 1.65}, {"charges": "+1/0", "above_valence_band_eV": 4.3, "below_conduction_band_eV": 1.34}, {"charges": "0/-1", "above_valence_band_eV": 4.45, "below_conduction_band_eV": 1.2}, {"charges": "-1/-2", "above_valence_band_eV": 4.77, "below_conduction_band_eV": 0.87}, {"charges": "-2/-3", "above_valence_band_eV": 5.19, "below_conduction_band_eV": 0.46}, {"charges": "-3/-4", "above_valence_band_eV": 5.49, "below_conduction_band_eV": 0.15}], "capture_of_a_carrier": {"charge_before": 3, "captures": "hole", "zero_phonon_line_eV": 3.02, "relaxation_energy_eV": 1.3, "mean_phonon_energy_meV": 69, "huang_rhys_factor": 19.0, "classical_barrier_to_nonradiative_capture_eV": 0.56, "emission_peak_if_radiative_eV": 1.71, "emission_width_at_300_K_eV": 0.76}}, "structure": {"cell": {"a": 8.397}, "sites": [["Li", "24g", 0.1211, 0.1211, 0.3937], ["Nb", "8c", 0.3594, 0.3594, 0.3594], ["O", "8c", 0.1134, 0.1134, 0.1134], ["O", "24g", 0.123, 0.123, 0.6372]], "relaxed_in": "r²SCAN", "starting_structure": "a measured one from the Crystallography Open Database"}, "ground_state": {"method": "r²SCAN", "program": "our DFT code", "energy_above_hull_meV_per_atom": 0, "magnetic_order": "none"}, "notes_on_the_results": {"notes": ["Charges from +4 to −4 were calculated, in a supercell of 128 atoms whose images lie 11.9 Å apart. There, at one mean-value k-point, away from Γ, VASP relaxed 63 defect structures with PBEsol, and then, with r²SCAN, the best at each charge that the defect held. A relaxation stops, often at its first step in the second functional, once it is predicted to gain under 4 meV more in the first or 8 meV in the second, and that gain is counted. One that runs out of steps may have up to 50 meV left. The size correction (after Kumagai and Oba) uses a static permittivity of 17.3.", "VASP then relaxed the perfect cell and nine of the defect's structures in HSE06, on the same lattice. The perfect cell's atoms moved by up to 0.02 Å, which gained 0.21 eV, and the defect's structures were given the same moves beforehand. The valence-band top is the perfect cell's highest level, moved by r²SCAN's step from its k-point to the true top. The gap of 5.64 eV is HSE06's by our DFT code on r²SCAN's structure, plus the 0.13 eV by which relaxing widened it at the cell's k-point.", "With r²SCAN, VASP also relaxed the states that are stable or nearly so in a larger supercell, of 256 atoms whose images lie 14.5 Å apart, and corrected them likewise. That changed their energies by +0.10 eV at +4, +0.06 eV at +3, +0.03 eV at +2, −0.03 eV at +1, −0.01 eV at 0, 0.00 eV at −1, +0.02 eV at −2, +0.17 eV at −3 and +0.20 eV at −4. HSE06 wasn't run in that cell, and its energies at those charges are given the same changes. A still larger cell might move a level by up to as much again, either way.", "As the Fermi level rises through the gap, the defect's charge goes from +4 to +3, then +2, then +1, then 0, then −1, then −2, then −3, then −4. (+4/+3) lies 3.02 eV above the valence-band top and 2.62 eV below the conduction-band bottom. (+3/+2) lies 3.18 eV above the valence-band top and 2.46 eV below the conduction-band bottom. (+2/+1) lies 3.99 eV above the valence-band top and 1.65 eV below the conduction-band bottom. (+1/0) lies 4.30 eV above the valence-band top and 1.34 eV below the conduction-band bottom. (0/−1) lies 4.45 eV above the valence-band top and 1.20 eV below the conduction-band bottom. (−1/−2) lies 4.77 eV above the valence-band top and 0.87 eV below the conduction-band bottom. (−2/−3) lies 5.19 eV above the valence-band top and 0.46 eV below the conduction-band bottom. (−3/−4) lies 5.49 eV above the valence-band top and 0.15 eV below the conduction-band bottom.", "Counting from the valence-band top, the study from r²SCAN's energies, in HSE06's gap of 5.51 eV on r²SCAN's structure, has (+4/+3) at 3.00 eV; (+3/+2) at 3.20 eV; (+2/+1) at 3.99 eV; (+1/0) at 4.25 eV; (0/−1) at 4.39 eV; (−1/−2) at 4.66 eV; (−2/−3) at 5.38 eV; (−3/−4) at 5.40 eV. Not all of that study's levels are settled.", "At a charge of +4, it has 6 O at 1.91 to 2.16 Å, where Li had 6 O at 2.05 to 2.37 Å. At a charge of +3, with one unpaired electron and 84% of the atoms' spin on two Nb, it has 6 O at 1.95 to 2.11 Å, where Li had 6 O at 2.05 to 2.37 Å. At a charge of +2, it has 6 O at 1.98 to 2.17 Å, where Li had 6 O at 2.05 to 2.37 Å, and lies 0.3 Å off the site. At a charge of +1, with one unpaired electron and 75% of the atoms' spin on one Nb, it has 6 O at 2.02 to 2.24 Å, where Li had 6 O at 2.05 to 2.37 Å, and lies 0.3 Å off the site. At a charge of 0, it has 6 O at 2.03 to 2.27 Å, where Li had 6 O at 2.05 to 2.37 Å, and lies 0.3 Å off the site.", "The defect's own relaxation in HSE06 gained 0.04 eV at +4, 0.03 eV at +3, 0.03 eV at +2, 0.04 eV at +1, 0.05 eV at 0, 0.06 eV at −1, 0.07 eV at −2, 0.15 eV at −3 and 0.16 eV at −4.", "At a charge of +3 the defect can capture a hole from the valence-band top, which frees 3.02 eV. The atoms then move, by 2.1 amu^½ Å in mass-weighted distance, and give 1.30 eV to phonons, so the emission peaks at 1.71 eV. Of that relaxation, 0.37 eV is the correction for the cell's size, mostly for the ions' polarisation beyond it. The motion and its forces are only those within the cell. By the forces that set off that motion, the phonons' mean energy is 69 meV, and so the Huang–Rhys factor is 19. That makes the band 0.70 eV wide at half its height in the cold, and 0.76 eV at 300 K. The two states' parabolas cross 0.56 eV up, which is the classical barrier to capture without light. Any error in HSE06's gap passes into these energies. Stiff modes rule the phonons' mean energy, so the Huang–Rhys factor is a lower bound. This isn't the light of a transition within Nb's own d or f shells, which wasn't calculated. In our one test, HSE06 put the emission of C in GaN 0.6 eV too low.", "Where Nb has a partly filled d or f shell, its levels are less sure, since its starting structures and spins come from semilocal functionals, and a hybrid too can misplace such a shell. That near the conduction-band bottom, and at so high a charge, (−3/−4) may not lie in the gap at all, given the error of the correction for the cell's size.", "In r²SCAN another spin lay about as low at a charge of 0 and −4. The hybrid may not have been run with that spin, so such a charge may be more stable than it seems here.", "The charges +3 and 0 are stable by 0.08 eV at most, which is within this method's error, so they may not all be stable. In the study in r²SCAN, the last electron at a charge of −3 and −4 is bound hardly more deeply, if at all, than one that traps itself in the perfect crystal, which gains 0.64 eV with its self-interaction avoided. So it may belong or pass to the host, and those charges may not be stable. In such a compound of Nb, HSE06's gap may be too wide as well as too narrow, and the levels' depths err with it."]}, "run_times": {"this_property": ["Our DFT code, r²SCAN single point (32 atoms, 32 k-points): 11 s on 4 vCPUs (AMD EPYC).", "Our DFT code, HSE06 single point with band energies (32 atoms, 3×3×3 k-mesh, bands at 3 k-points): 59 s on 16 vCPUs (AMD EPYC).", "Our DFT code, r²SCAN single point with band energies (32 atoms, 4×4×4 k-mesh, bands at 4 k-points): 7 s on 4 vCPUs (AMD EPYC).", "Our DFT code, r²SCAN DFPT Γ-point phonons, permittivity and Born charges with their ground state (32 atoms, 32 k-points, further k-points of its own for the field's response): 29 s on 16 vCPUs (AMD EPYC).", "pydefect, finite-size charge corrections, 78 runs: 2 to 4 s each on 4 vCPUs (AMD EPYC), summing to 3.4 min.", "Its runs, timed or not, include those on the perfect crystal, and the semilocal search for the defect's structures."]}}